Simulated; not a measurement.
{"formula": "CsCoInF6", "space_group": "Imma", "property": "relaxed structure and formation energy", "method": {"name": "r²SCAN+U (U = 2.3 eV on Co)", "program": "dft", "known_error": "On oxides and halides with a U in our tests, it missed measured formation enthalpies by 0.03 eV per atom and volumes by 1% on average. Its competing phases and elements may have used any of our builds. Put on one zero, their energies agreed within 0.13 meV per atom in nine of ten, but about one magnetic run in fifty ended in another state."}, "notes": ["A learned potential took the relaxation's first steps, and DFT finished it. No distortion of lower symmetry was looked for, except any that an order of spins or orbitals brings, so the crystal may be unstable against one.", "The hull is built from a list of measured and predicted phases of these elements, in the same method. Most of those were relaxed by a learned potential and then loosely by DFT, which in a few left the potential's cell as it was.", "The energies of the metals with a U, and of O₂, F₂ and Cl₂, each have a shift that is fitted to measured formation enthalpies.", "In our tests on fluorides of Cr and Co, the method favoured the metal's higher valence by about 0.2 eV per metal atom, which bears on the energy above the hull.", "A label such as F1 counts that element's sites, in the structure's order.", "The formation energy is relative to bcc Cs, Co's fitted energy, tetragonal In and F₂'s fitted energy.", "Our list of phases has no other structure of this formula, so none was compared.", "In our tests on five chlorides and bromides, the gap in r²SCAN with a U was up to 1.5 eV too narrow. We have tested no fluoride, whose gap may be several eV too narrow.", "r²SCAN+U can choose the wrong magnetic order, or give one to a crystal that really has none."], "caution": "Some of these results are doubtful; see the notes after them.", "values": {"formation_energy_eV_per_atom": -2.76, "energy_above_hull_meV_per_atom": 0, "band_gap_eV": 2.89, "gap_is_direct": true, "least_direct_gap_eV": 2.89, "density_g_per_cm3": 4.45, "volume_Å3_per_atom": 17.43, "magnetic_order": "antiferromagnetic", "kind_of_order_is_decided_in_this_method": true, "net_moment_μB_per_formula_unit": 0.0, "dimensions_of_bonding": 3, "is_polar": false, "nearest_neighbours_Å": {"Co–F": 1.98, "In–F": 2.06, "Cs–F": 3.07}, "neighbours": {"Cs": "12 F at 3.07 to 3.74 Å [2 more F at 4.01 Å]", "Co": "6 F (2 at 1.98 and 4 at 2.06 Å) [CoF₆ octahedron, angles 86 to 94°]", "In": "6 F (4 at 2.06 and 2 at 2.11 Å) [InF₆ octahedron, angles 84 to 96°]", "F1": "2 Co at 1.98 Å (142° apart) and 1 Cs at 3.07 Å", "F2": "2 In at 2.11 Å (133° apart) and 3 Cs (1 at 3.57 and 2 at 3.74 Å)", "F3": "1 In at 2.06 Å, 1 Co at 2.06 Å (In–F–Co 136°) and 2 Cs at 3.29 and 3.51 Å"}, "shortest_distances_of_other_pairs_Å": {"Co–Co": 3.74, "Co–In": 3.82, "In–In": 3.87}, "lowest_mixture_of_other_formulas": [{"formula": "CsInF4", "space_group": "Pbcm", "share_of_atoms": 0.667, "formation_energy_eV_per_atom": -2.957, "structure_is_by_analogy": true}, {"formula": "CoF2", "space_group": "P4_2/mnm", "share_of_atoms": 0.333, "formation_energy_eV_per_atom": -2.363, "structure_is_from": "the Materials Project"}], "energy_above_that_mixture_meV_per_atom": -1}, "structure": {"cell": {"a": 7.476, "b": 7.74, "c": 10.846}, "sites": [["Cs", "4e", 0, 0.25, 0.5926], ["Co", "4c", 0.25, 0.25, 0.25], ["In", "4a", 0, 0, 0], ["F", "4e", 0, 0.25, 0.31], ["F", "4e", 0, 0.25, 0.9215], ["F", "16j", 0.2038, 0.0618, 0.1195]], "relaxed_in": "r²SCAN+U (U = 2.3 eV on Co)", "before_relaxation": {"source": "a calculated one from the Alexandria database", "space_group": "Imma", "cell": {"a": 7.558, "b": 7.87, "c": 10.958}, "sites": [["Cs", "4e", 0, 0.25, 0.597], ["Co", "4c", 0.25, 0.25, 0.25], ["In", "4a", 0, 0, 0], ["F", "4e", 0, 0.25, 0.3088], ["F", "4e", 0, 0.25, 0.9207], ["F", "16j", 0.2043, 0.0608, 0.1205]]}}, "notes_on_the_results": {"notes": ["Through its 6 F, Co shares corners with 2 Co (Co–F–Co 142°) and 4 In. Through its 6 F, In shares corners with 4 Co and 2 In (In–F–In 133°). That count leaves out Cs.", "Occupations of the d shells' natural orbitals, out of 1 for each spin, with U = 2.3 eV on Co: Co, majority 1.00 × 3, 0.99 × 2 and minority 1.00 × 2, 0.10, 0.07, 0.03.", "The electrons with a U may settle in several states, and this is the lowest that a search found in this cell.", "The band gap is direct, at Γ."]}, "run_times": {"relaxation_and_ground_state": ["The learned potential PET-OMat, first guess at the structure, which DFT may not use (18 atoms): 9 s on 4 vCPUs (Intel Xeon).", "r²SCAN+U single point, 11 runs (18 atoms): from 10 s (3×3×3 k-mesh, light settings) to 27 s (4×4×4 k-mesh, spin-polarised, light settings) on 4 vCPUs (Intel Xeon), summing to 3.4 min.", "r²SCAN+U single point, 7 runs (spin-polarised): from 14 s (36 atoms, 24 k-points, light settings) to 27 s (36 atoms, 32 k-points, light settings) on 16 vCPUs (Intel Xeon), summing to 2.2 min.", "r²SCAN+U search for the lowest filling of the orbitals, 2 runs (18 atoms, 2×2×2 k-mesh, spin-polarised, light settings): 27 s to 5.6 min each on 4 vCPUs (Intel Xeon).", "r²SCAN+U relaxation (18 atoms, 3×3×3 k-mesh, spin-polarised, 5 steps): 12 s on 16 vCPUs (Intel Xeon).", "r²SCAN+U single point with band energies, 2 runs (18 atoms, 5×5×5 k-mesh, spin-polarised): 22 s (bands at 13 k-points) and 33 s (bands at 77 k-points) on 16 vCPUs.", "Together these used 91 vCPU-minutes."]}}